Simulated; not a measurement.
{"formula": "Nb2SeS3", "space_group": "R-3m", "property": "band gap", "method": {"name": "HSE06, without phonons or spin–orbit coupling", "program": "dft", "known_error": "In our tests HSE06 closed several narrow gaps, of up to 0.3 eV, and an optical one of 0.75 eV. A zero can also be false where the real crystal has a lower symmetry."}, "notes": ["The calculation keeps the crystal's symmetry, so it could miss a gap that needs orbitals or charges to order, or atoms to pair."], "values": {"band_gap_eV": 0.0}, "structure": {"cell": {"a": 6.792, "c": 18.623}, "sites": [["Nb", "3a", 0, 0, 0], ["Nb", "9e", 0.5, 0, 0], ["Se", "6c", 0, 0, 0.2415], ["S", "18h", 0.1667, 0.8333, 0.0812]], "relaxed_in": "r²SCAN+rVV10", "starting_structure": "a calculated one from the Alexandria database"}, "ground_state": {"method": "r²SCAN+rVV10", "program": "dft", "energy_above_hull_meV_per_atom": 60, "band_gap_eV": 0.0, "magnetic_order": "none"}, "run_times": {"this_property": ["HSE06 single point with band energies (12 atoms, 4×4×4 k-mesh, bands at 7 k-points): 23 s on 16 vCPUs (AMD EPYC).", "HSE06 single point (12 atoms, 4×4×4 k-mesh): 14 s on 16 vCPUs (AMD EPYC).", "Together these used 9.9 vCPU-minutes."]}}